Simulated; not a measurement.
{"formula": "Tl2Cd2TeO6", "space_group": "C2/m", "property": "refractive index and optical absorption", "method": {"name": "r²SCAN by independent particles, moved to HSE06's gap, without excitons, local fields, phonons or spin–orbit coupling", "program": "dft", "known_error": "In our tests on 54 crystals with direct gaps over 1.2 eV, it missed the refractive index measured below the gap by 3% on average, while Abbe numbers were about a quarter too high, and absorption near the edge was often only half the measured."}, "notes": ["If p, d or f levels of Tl and Te form a band edge, spin–orbit coupling mixes them, which can brighten a weak or forbidden transition, though not one that parity forbids, and can shrink the spread between polarisations.", "The onsets share the error of HSE06's gap. In our tests on 150 semiconductors to which it gave 1 to 4 eV, HSE06 missed the measured gap by 0.3 eV on average, and was up to about 1 eV too narrow in ionic ones.", "Coordinates of k are in the reciprocal axes of the conventional cell.", "The remaining notes are on the crystal's structure and ground state.", "The gap of an oxide of Zn, Cd, In or tetravalent Sn in r²SCAN is often half the real one."], "caution": "Some of these results are doubtful; see the notes after them.", "values": {"refractive_index_at_long_wavelengths": 2.2, "electronic_permittivity": 4.82, "refractive_index_at_589_nm": 2.32, "refractive_index_at_589_nm_by_polarisation": {"along b": 2.26, "at 45° from c": 2.33, "at 29° from a": 2.38}, "birefringence_at_long_wavelengths": 0.079, "birefringence_at_589_nm": 0.117, "abbe_number": null, "onset_of_direct_absorption_at_1_per_μm_eV": 2.84, "onset_above_band_gap_eV": 0.7, "onset_of_direct_absorption_at_10_per_μm_eV": 3.44, "direct_absorption_at_589_nm_per_μm": 0, "efficiency_of_an_ideal_solar_cell_0.5_μm_thick_by_direct_absorption_percent": 5.2}, "structure": {"cell": {"a": 5.765, "b": 9.859, "c": 6.69, "beta": 106.25}, "sites": [["Tl", "4g", 0, 0.173, 0], ["Cd", "4h", 0, 0.336, 0.5], ["Te", "2c", 0, 0, 0.5], ["O", "4i", 0.2181, 0, 0.3207], ["O", "8j", 0.1994, 0.1422, 0.6652]], "relaxed_in": "r²SCAN", "starting_structure": "a calculated one, made by putting other elements into a structure from the Materials Project or the Crystallography Open Database and relaxing it with the learned potential PET-OMat"}, "ground_state": {"method": "r²SCAN", "program": "dft", "energy_above_hull_meV_per_atom": 38, "magnetic_order": "none"}, "notes_on_the_results": {"notes": ["Every transition is moved up by 0.63 eV, which makes the least direct gap 2.54 eV, as in HSE06. The band gap in HSE06 is 2.14 eV, and without phonons nothing is absorbed between the two.", "The transition across r²SCAN's least direct gap, at the zone-boundary point k = (0, 0, 0.5), is forbidden or nearly so: its Kane energy 2|p|²/m is under 0.01 eV. The first transition at that point whose mean Kane energy is 1 eV or more lies 0.30 eV higher.", "Direct absorption that is under 1 per μm, but can still matter in a thick piece, begins at the least direct gap of 2.54 eV.", "Some polarisation reaches 1 per μm at 2.79 eV, and at 3.25 eV all of them do, a spread of 0.46 eV. The first polarisation lies at 4° from c and the last at 8° from a, 86° apart.", "Up to 10 eV, the mean ε₂, smoothed by 0.1 eV, has peaks of 4.9 at 4.2 eV and 4.0 at 9.0 eV.", "The mean index rises by 0.1273 from 656 to 486 nm, for an Abbe number of 10.4, which doesn't count, since the crystal absorbs at or near those wavelengths.", "Sunlight (AM1.5G) offers 11.7 mA/cm² above the band gap of 2.14 eV, of which a film 500 nm thick on a mirror, with no reflection at its front, absorbs 3.1 by direct transitions. With only the radiative loss of a perfect absorber with that gap, a film's efficiency would be 5.2%. With so indirect a gap a real film also absorbs with a phonon's help, as silicon does, and could be far more efficient.", "Spin–orbit coupling, which is left out, narrows the least direct gap by 0.07 eV, and may move the onsets by as much."]}, "run_times": {"this_property": ["HSE06 single point with band energies (11 atoms, 48 k-points, bands at 7 k-points): 25 s on 16 vCPUs (Intel Xeon).", "r²SCAN single point with independent-particle optics (11 atoms, 100 k-points, 97 bands, k·p interpolation between the k-points): 1.8 min on 4 vCPUs (Intel Xeon).", "r²SCAN single point with independent-particle optics (11 atoms, 100 k-points, 1 k-point for the optics, 18 empty bands): 32 s on 4 vCPUs (Intel Xeon).", "Together these used 16 vCPU-minutes."]}}